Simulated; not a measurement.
{"molecule": "CrCp(CO)(NO)", "what": "How carbonyl(cyclopentadienyl)(nitrosyl)chromium ionises, takes up an electron and breaks into ions, in the gas", "formula": "C6H5CrNO2", "ligands": {"Cp": "cyclopentadienyl", "CO": "carbonyl", "NO": "nitrosyl"}, "about": "Each species is calculated as one molecule in vacuum, in its lowest form found. Molecules are chosen to fill series, and some have never been made.", "series": ["The ions of MCp(CO)(NO), in the gas", "Ions by the loss of Cp from MCp(CO)(NO), in the gas", "Ions by the loss of CO from MCp(CO)(NO), in the gas", "Ions by the loss of NO from MCp(CO)(NO), in the gas"], "method": {"program": "PySCF 2.15.1, with density fitting. Our own code converges most of its orbitals, by direct minimisation, moves the atoms, and does some of its sums in a faster order.", "structures": "Relaxed in ωB97X-D3(BJ) and def2-TZVP (def2-SVP on C and H past 12 atoms), with core potentials beyond Kr, and with diffuse s and p functions for an anion. Differences of its forces gave the harmonic vibrations. Hirshfeld's charges and spins rest on spherical, spin-restricted Hartree–Fock atoms in their ground configurations, with fractional fillings.", "search": "A neutral's shapes, conformers and spins were searched with the learned potential OrbMol-v2, and then with DFT. Each ion was relaxed in its likely spins, first in def2-SVP, from the neutral's structure, from forms that the potential proposed and, with up to 8 atoms, from stretched and bent ones. It's the lowest form that any start reached, even if its bonds changed. Other isomers weren't searched for, and may lie lower.", "energies": "Differences of single points on those structures, with all electrons and scalar relativity (X2C), in x2c-TZVPPall with diffuse s, p and d functions (on H, x2c-TZVPall with a diffuse s). Each electronic state is the lowest found in ωB97X-D3(BJ), and the other methods start from it. Open shells are unrestricted, and so is a singlet where that was found to lower it. The main method is ωB97M-V, whose VV10 term is added after convergence, and B2GP-PLYP is a double hybrid. Each species has the spin that is lowest in ωB97M-V, unless all three other functionals put another lower. PBE0, and r²SCAN more so, tend to spread a hole or an extra electron too widely, which makes such ions too stable. An anion counts only if it holds its electron, in ωB97M-V and at its own structure, since the energy of one that doesn't depends on the basis.", "shared_terms": "Every method's value includes the same spin–orbit shift, from two-component X2C with Boettger's screening, in a split-valence basis, with 30% exact and 70% non-collinear Slater exchange, whose spin part is scaled where a transition metal's spin would otherwise change. In tests that scaling itself lowered a state by up to 0.14 eV (2% of an ionisation energy), and which states had it isn't recorded. The shift can also miss much of a degenerate level's lowering, which matters most in small radicals of heavy metals. Adiabatic values and thresholds are for 0 K, with the same unscaled zero-point energies. Vertical ones have none. An affinity is positive where the anion lies below the neutral.", "neutrals_whose_search_was_refined_in_PBE0-D3(BJ)_in_dft": ["CrCp(CO)(NO)", "Cp", "CO", "NO"]}, "checks_against_measurements": ["On 24 measured vertical ionisation energies of transition metals' compounds (d⁰ and d¹⁰ halides and oxides, metallocenes and two carbonyls), ωB97M-V is off by a mean of 0.22 eV (2.3%), which passes the limit of 5% that was set beforehand, as do its trends. It had no case like this one, so this counts as unchecked.", "On 23 measured adiabatic ionisation energies of transition metals' compounds (small oxides, carbonyls, Cp compounds and three monofluorides), ωB97M-V is off by a mean of 0.22 eV (2.9%), which passes the limit of 5% that was set beforehand, as do its trends. It had no case like this one, so this counts as unchecked.", "On 36 measured adiabatic electron affinities of transition metals' compounds (mostly oxides and carbonyls, with only two halides), ωB97M-V is off by a mean of 0.20 eV (9.8%), which passes the limit of 12% that was set beforehand, as do its trends. It had no case like this one, so this counts as unchecked.", "On 14 measured vertical detachment energies (two thirds of them of metal halides' closed-shell anions), ωB97M-V is off by a mean of 0.13 eV (2.7%), but that is too few to judge. It gave no value for 1 more. Its mean signed error is -2.0%, and its largest is 0.22 eV. Its differences between related molecules are 17% off, and 5 of the 5 that are clearly not zero have the right sign. The other methods' mean errors are PBE0-D3(BJ) 11.1% on 14, r²SCAN-D4 15.0% on 14, B2GP-PLYP-D3(BJ) 5.4% on 14, CCSD(T) 1.2% on 14.", "On 16 measured thresholds of dissociative ionisation (of halomethanes, three hydrides and three carbonyls), ωB97M-V is off by a mean of 0.25 eV (2.1%), which passes the limit of 3% that was set beforehand, as do its trends. It had no case like this one, so this counts as unchecked.", "Vertical affinities and the other thresholds have no check of their own."], "check_of_the_search": "120 of these molecules, of up to 25 atoms, were drawn at random and calculated again from other starts, with twice the search. Of 63 main-group ones, 59 kept their ionisation energies and adiabatic affinity within 0.05 eV (about 0.5% of an ionisation energy), and in 1 a value changed by over 0.2 eV or only one search found the ion. Of 57 with a transition metal, 54 kept their ionisation energies and adiabatic affinity within 0.05 eV (about 0.5% of an ionisation energy), and in none a value changed by over 0.2 eV or only one search found the ion.", "check_in_a_second_code": "Psi4 1.11 repeated ωB97M-V's single points for 56 small molecules drawn at random, from its own first guess and with no search for the electronic state. Of 99 adiabatic ionisation energies and affinities, 88 agree within 0.02 eV (about 0.2% of an ionisation energy, or 1% of an affinity), and 9 differ by over 0.1 eV. In 8 of those Psi4's total energies are the higher, as they would be if it stopped in a higher state. The median difference is 0.3 meV. ", "doubts": ["Some of these results are doubtful; see the notes after them."], "ionisation": {"vertical_ionisation_energy": {"eV": {"ωB97M-V": 7.38, "PBE0-D3(BJ)": 7.33, "r²SCAN-D4": 7.36, "B2GP-PLYP-D3(BJ)": 7.13}, "agreement": "They agree on its sign, and span 0.25 eV (3% of ωB97M-V's).", "of_which_eV": {"spin–orbit": 0.0}}, "adiabatic_ionisation_energy": {"eV": {"ωB97M-V": 7.16, "PBE0-D3(BJ)": 7.27, "r²SCAN-D4": 7.21, "B2GP-PLYP-D3(BJ)": 7.02}, "agreement": "They agree on its sign, and span 0.25 eV (3% of ωB97M-V's).", "of_which_eV": {"zero-point": 0.03, "spin–orbit": 0.0}}, "the_ion's_relaxation_from_the_neutral's_structure_in_ωB97M-V_eV": -0.25, "the_orbital_that_is_emptied_in_ωB97M-V": {"percent_on": {"O 2p": 46, "N 2p": 36, "Cr 3d": 14}, "rms_radius_Å": 1.4, "without_that_electron_it_is_a": "quartet"}}, "attachment": {"vertical_electron_affinity": {"eV": {"ωB97M-V": 0.73, "PBE0-D3(BJ)": 0.79, "r²SCAN-D4": 1.01, "B2GP-PLYP-D3(BJ)": 0.44}, "agreement": "They agree on its sign, and span 0.57 eV (78% of ωB97M-V's).", "of_which_eV": {"spin–orbit": 0.0}}, "adiabatic_electron_affinity": {"eV": {"ωB97M-V": 1.01, "PBE0-D3(BJ)": 1.12, "r²SCAN-D4": 1.44, "B2GP-PLYP-D3(BJ)": 0.79}, "agreement": "They agree on its sign, and span 0.65 eV (64% of ωB97M-V's).", "of_which_eV": {"zero-point": 0.03, "spin–orbit": 0.0}}, "anion's_vertical_detachment_energy": {"eV": {"ωB97M-V": 1.29, "PBE0-D3(BJ)": 1.33, "r²SCAN-D4": 1.52, "B2GP-PLYP-D3(BJ)": 0.94}, "agreement": "They agree on its sign, and span 0.58 eV (45% of ωB97M-V's).", "of_which_eV": {"spin–orbit": 0.0}}, "the_ion's_relaxation_from_the_neutral's_structure_in_ωB97M-V_eV": -0.25, "the_extra_electron's_orbital_in_the_relaxed_anion_in_ωB97M-V": {"percent_on": {"Cr 3d": 53, "C 2p": 29, "O 2p": 16}, "rms_radius_Å": 1.6, "without_that_electron_it_is_a": "triplet"}}, "breaking": {"a_threshold_is": "The least energy that an electron has to bring, for two parts at rest in their lowest forms. An ion can appear later than that, since no barrier or rate of breaking is calculated, and attachment happens only at the molecule's resonances, which aren't calculated either. A negative threshold means that the step gives out energy. To break a bond into neutrals or an ion pair, an electron usually has to excite the molecule first, which can take several eV more than the energy given. Only the breaks that are listed were calculated, and another, such as one within a ligand or the loss of H2 or HX, may need less.", "breaks": [{"parts": [{"species": "Cr(CO)(NO)", "name": "carbonyl(nitrosyl)chromium", "spins": {"Cr(CO)(NO)": "quartet", "Cr(CO)(NO)⁺": "quintet", "Cr(CO)(NO)⁻": "triplet"}, "in_ωB97M-V_eV": {"adiabatic ionisation energy": 6.97, "adiabatic electron affinity": 0.92}}, {"species": "Cp", "name": "cyclopentadienyl radical", "spins": {"Cp": "doublet", "Cp⁺": "triplet", "Cp⁻": "singlet"}, "in_ωB97M-V_eV": {"adiabatic ionisation energy": 8.32, "adiabatic electron affinity": 1.78}}], "thresholds": [{"bond dissociation energy at 0 K": "CrCp(CO)(NO) → Cr(CO)(NO) + Cp", "eV": {"ωB97M-V": 3.62, "PBE0-D3(BJ)": 3.6, "r²SCAN-D4": 3.84, "B2GP-PLYP-D3(BJ)": 3.5}, "agreement": "They agree on its sign, and span 0.34 eV (9% of ωB97M-V's).", "of_which_eV": {"zero-point": -0.22, "spin–orbit": 0.0}}, {"dissociative ionisation": "e⁻ + CrCp(CO)(NO) → Cr(CO)(NO)⁺ + Cp + 2 e⁻", "eV": {"ωB97M-V": 10.59, "PBE0-D3(BJ)": 10.82, "r²SCAN-D4": 11.38, "B2GP-PLYP-D3(BJ)": 10.4}, "agreement": "They agree on its sign, and span 0.98 eV (9% of ωB97M-V's).", "of_which_eV": {"zero-point": -0.23, "spin–orbit": 0.0}, "dissociation_energy_of_CrCp(CO)(NO)⁺_into_these_in_ωB97M-V_eV": 3.43}, {"dissociative ionisation": "e⁻ + CrCp(CO)(NO) → Cr(CO)(NO) + Cp⁺ + 2 e⁻", "eV": {"ωB97M-V": 11.94, "PBE0-D3(BJ)": 11.85, "r²SCAN-D4": 12.03, "B2GP-PLYP-D3(BJ)": 11.68}, "agreement": "They agree on its sign, and span 0.35 eV (3% of ωB97M-V's).", "of_which_eV": {"zero-point": -0.14, "spin–orbit": 0.0}, "dissociation_energy_of_CrCp(CO)(NO)⁺_into_these_in_ωB97M-V_eV": 4.78}, {"dissociative attachment": "e⁻ + CrCp(CO)(NO) → Cr(CO)(NO)⁻ + Cp", "eV": {"ωB97M-V": 2.69, "PBE0-D3(BJ)": 2.62, "r²SCAN-D4": 2.88, "B2GP-PLYP-D3(BJ)": 2.68}, "agreement": "They agree on its sign, and span 0.26 eV (10% of ωB97M-V's).", "of_which_eV": {"zero-point": -0.25, "spin–orbit": 0.0}, "dissociation_energy_of_CrCp(CO)(NO)⁻_into_these_in_ωB97M-V_eV": 3.7}, {"dissociative attachment": "e⁻ + CrCp(CO)(NO) → Cr(CO)(NO) + Cp⁻", "eV": {"ωB97M-V": 1.84, "PBE0-D3(BJ)": 1.87, "r²SCAN-D4": 2.15, "B2GP-PLYP-D3(BJ)": 1.66}, "agreement": "They agree on its sign, and span 0.49 eV (27% of ωB97M-V's).", "of_which_eV": {"zero-point": -0.22, "spin–orbit": 0.0}, "dissociation_energy_of_CrCp(CO)(NO)⁻_into_these_in_ωB97M-V_eV": 2.84}, {"ion pair": "e⁻ + CrCp(CO)(NO) → Cr(CO)(NO)⁺ + Cp⁻ + e⁻", "eV": {"ωB97M-V": 8.8, "PBE0-D3(BJ)": 9.09, "r²SCAN-D4": 9.69, "B2GP-PLYP-D3(BJ)": 8.56}, "agreement": "They agree on its sign, and span 1.13 eV (13% of ωB97M-V's).", "of_which_eV": {"zero-point": -0.23, "spin–orbit": 0.0}}]}, {"parts": [{"species": "CrCp(NO)", "name": "(cyclopentadienyl)(nitrosyl)chromium", "spins": {"CrCp(NO)": "quintet", "CrCp(NO)⁺": "sextet", "CrCp(NO)⁻": "quartet"}, "in_ωB97M-V_eV": {"adiabatic ionisation energy": 7.05, "adiabatic electron affinity": 1.4}}, {"species": "CO", "name": "carbon monoxide", "spins": {"CO": "singlet", "CO⁺": "doublet"}, "in_ωB97M-V_eV": {"adiabatic ionisation energy": 14.21}, "notes": ["No form of CO⁻ was found that holds its electron and lies less than 1 eV above CO, in ωB97X-D3(BJ) and without zero-point energy."]}], "thresholds": [{"bond dissociation energy at 0 K": "CrCp(CO)(NO) → CrCp(NO) + CO", "eV": {"ωB97M-V": 1.21, "PBE0-D3(BJ)": 1.4, "r²SCAN-D4": 1.71, "B2GP-PLYP-D3(BJ)": 1.25}, "agreement": "They agree on its sign, and span 0.50 eV (41% of ωB97M-V's).", "of_which_eV": {"zero-point": -0.14, "spin–orbit": 0.0}}, {"dissociative ionisation": "e⁻ + CrCp(CO)(NO) → CrCp(NO)⁺ + CO + 2 e⁻", "eV": {"ωB97M-V": 8.26, "PBE0-D3(BJ)": 8.32, "r²SCAN-D4": 8.6, "B2GP-PLYP-D3(BJ)": 7.94}, "agreement": "They agree on its sign, and span 0.66 eV (8% of ωB97M-V's).", "of_which_eV": {"zero-point": -0.07, "spin–orbit": 0.0}, "dissociation_energy_of_CrCp(CO)(NO)⁺_into_these_in_ωB97M-V_eV": 1.1}, {"dissociative ionisation": "e⁻ + CrCp(CO)(NO) → CrCp(NO) + CO⁺ + 2 e⁻", "eV": {"ωB97M-V": 15.42, "PBE0-D3(BJ)": 15.37, "r²SCAN-D4": 15.55, "B2GP-PLYP-D3(BJ)": 15.27}, "agreement": "They agree on its sign, and span 0.28 eV (2% of ωB97M-V's).", "of_which_eV": {"zero-point": -0.14, "spin–orbit": 0.0}, "dissociation_energy_of_CrCp(CO)(NO)⁺_into_these_in_ωB97M-V_eV": 8.27}, {"dissociative attachment": "e⁻ + CrCp(CO)(NO) → CrCp(NO)⁻ + CO", "eV": {"ωB97M-V": -0.19, "PBE0-D3(BJ)": 0.09, "r²SCAN-D4": 0.37, "B2GP-PLYP-D3(BJ)": -0.27}, "agreement": "They disagree on its sign, and span 0.64 eV (337% of ωB97M-V's).", "of_which_eV": {"zero-point": -0.18, "spin–orbit": 0.0}, "dissociation_energy_of_CrCp(CO)(NO)⁻_into_these_in_ωB97M-V_eV": 0.82}, {"ion pair": "e⁻ + CrCp(CO)(NO) → CrCp(NO)⁻ + CO⁺ + e⁻", "eV": {"ωB97M-V": 14.03, "PBE0-D3(BJ)": 14.07, "r²SCAN-D4": 14.21, "B2GP-PLYP-D3(BJ)": 13.75}, "agreement": "They agree on its sign, and span 0.46 eV (3% of ωB97M-V's).", "of_which_eV": {"zero-point": -0.18, "spin–orbit": 0.0}}]}, {"parts": [{"species": "CrCp(CO)", "name": "carbonyl(cyclopentadienyl)chromium", "spins": {"CrCp(CO)": "sextet", "CrCp(CO)⁺": "quintet", "CrCp(CO)⁻": "quintet"}, "in_ωB97M-V_eV": {"adiabatic ionisation energy": 6.69, "adiabatic electron affinity": 0.27}}, {"species": "NO", "name": "nitric oxide", "spins": {"NO": "doublet", "NO⁺": "singlet", "NO⁻": "triplet"}, "in_ωB97M-V_eV": {"adiabatic ionisation energy": 9.35, "adiabatic electron affinity": 0.11}}], "thresholds": [{"bond dissociation energy at 0 K": "CrCp(CO)(NO) → CrCp(CO) + NO", "eV": {"ωB97M-V": 1.76, "PBE0-D3(BJ)": 1.96, "r²SCAN-D4": 2.45, "B2GP-PLYP-D3(BJ)": 1.43}, "agreement": "They agree on its sign, and span 1.02 eV (58% of ωB97M-V's).", "of_which_eV": {"zero-point": -0.11, "spin–orbit": 0.0}}, {"dissociative ionisation": "e⁻ + CrCp(CO)(NO) → CrCp(CO)⁺ + NO + 2 e⁻", "eV": {"ωB97M-V": 8.45, "PBE0-D3(BJ)": 8.81, "r²SCAN-D4": 9.46, "B2GP-PLYP-D3(BJ)": 8.31}, "agreement": "They agree on its sign, and span 1.15 eV (14% of ωB97M-V's).", "of_which_eV": {"zero-point": -0.1, "spin–orbit": 0.0}, "dissociation_energy_of_CrCp(CO)(NO)⁺_into_these_in_ωB97M-V_eV": 1.29}, {"dissociative ionisation": "e⁻ + CrCp(CO)(NO) → CrCp(CO) + NO⁺ + 2 e⁻", "eV": {"ωB97M-V": 11.11, "PBE0-D3(BJ)": 11.53, "r²SCAN-D4": 12.04, "B2GP-PLYP-D3(BJ)": 10.77}, "agreement": "They agree on its sign, and span 1.27 eV (11% of ωB97M-V's).", "of_which_eV": {"zero-point": -0.08, "spin–orbit": 0.0}, "dissociation_energy_of_CrCp(CO)(NO)⁺_into_these_in_ωB97M-V_eV": 3.95}, {"dissociative attachment": "e⁻ + CrCp(CO)(NO) → CrCp(CO)⁻ + NO", "eV": {"ωB97M-V": 1.48, "PBE0-D3(BJ)": 1.69, "r²SCAN-D4": 2.09, "B2GP-PLYP-D3(BJ)": 1.33}, "agreement": "They agree on its sign, and span 0.76 eV (51% of ωB97M-V's).", "of_which_eV": {"zero-point": -0.23, "spin–orbit": 0.0}, "dissociation_energy_of_CrCp(CO)(NO)⁻_into_these_in_ωB97M-V_eV": 2.49}, {"dissociative attachment": "e⁻ + CrCp(CO)(NO) → CrCp(CO) + NO⁻", "eV": {"ωB97M-V": 1.65, "PBE0-D3(BJ)": 1.76, "r²SCAN-D4": 2.15, "B2GP-PLYP-D3(BJ)": 1.37}, "agreement": "They agree on its sign, and span 0.78 eV (47% of ωB97M-V's).", "of_which_eV": {"zero-point": -0.14, "spin–orbit": 0.0}, "dissociation_energy_of_CrCp(CO)(NO)⁻_into_these_in_ωB97M-V_eV": 2.66}, {"ion pair": "e⁻ + CrCp(CO)(NO) → CrCp(CO)⁺ + NO⁻ + e⁻", "eV": {"ωB97M-V": 8.34, "PBE0-D3(BJ)": 8.62, "r²SCAN-D4": 9.17, "B2GP-PLYP-D3(BJ)": 8.25}, "agreement": "They agree on its sign, and span 0.92 eV (11% of ωB97M-V's).", "of_which_eV": {"zero-point": -0.13, "spin–orbit": 0.0}}]}], "notes": ["In ωB97M-V the lowest dissociative ionisation here is e⁻ + CrCp(CO)(NO) → CrCp(NO)⁺ + CO + 2 e⁻, at 8.26 eV. It's the lowest in the other methods too.", "In ωB97M-V the lowest dissociative attachment here is e⁻ + CrCp(CO)(NO) → CrCp(NO)⁻ + CO, at -0.19 eV. It's the lowest in the other methods too."]}, "structures": [{"species": "CrCp(CO)(NO)", "spin": "triplet", "⟨S²⟩_in_ωB97M-V": 2.82, "spins_relaxed": ["singlet", "triplet"], "in_ωB97X-D3(BJ)": {"parts": [{"part": "Cr", "count": 1, "Hirshfeld_charge_e": 0.37, "Hirshfeld_spin": 2.77}, {"part": "Cp", "count": 1, "distances_Å": {"Cr–C": [2.236, 2.259, 2.263, 2.263, 2.265]}, "Hirshfeld_charge_e": -0.1, "Hirshfeld_spin": 0.12}, {"part": "CO", "count": 1, "distances_Å": {"Cr–C": 1.981}, "Hirshfeld_charge_e": 0.02, "Hirshfeld_spin": 0.15}, {"part": "NO", "count": 1, "distances_Å": {"Cr–N": 1.739}, "Hirshfeld_charge_e": -0.3, "Hirshfeld_spin": -1.03}], "angles_degrees": {"C–Cr–Cp": [134], "C–Cr–N": [89], "Cp–Cr–N": [136]}, "zero_point_energy_eV": 2.735, "atoms_Å": "Cr 0.000 0.000 0.000; C 1.000 0.416 -1.956; C 2.026 0.177 -0.997; C 1.873 -1.150 -0.522; C 0.773 -1.746 -1.214; C 0.244 -0.783 -2.109; H 0.833 1.349 -2.494; H 2.771 0.899 -0.665; H 2.492 -1.640 0.230; H 0.410 -2.764 -1.076; H -0.608 -0.920 -2.775; C -0.603 -0.718 1.745; O -0.993 -1.067 2.753; N -1.005 1.397 0.248; O -1.684 2.349 0.410"}}, {"species": "CrCp(CO)(NO)⁺", "spin": "doublet", "⟨S²⟩_in_ωB97M-V": 1.73, "spins_relaxed": ["doublet", "quartet", "sextet"], "electronic_energies_of_other_low_spins_over_this_one_eV": {"quartet": {"ωB97M-V": 0.01, "PBE0-D3(BJ)": -0.06, "r²SCAN-D4": 0.14, "B2GP-PLYP-D3(BJ)": -0.03, "note": "This is a mixture of spins (⟨S²⟩ is 4.39 in ωB97M-V), so the pure quartet's gap may differ much."}, "sextet": {"ωB97M-V": 0.41, "PBE0-D3(BJ)": 0.46, "r²SCAN-D4": 0.82, "B2GP-PLYP-D3(BJ)": 0.36}}, "starts_relaxed": {"by the learned potential": 72, "by DFT": 6}, "in_ωB97X-D3(BJ)": {"parts": [{"part": "Cr", "count": 1, "Hirshfeld_charge_e": 0.56, "Hirshfeld_spin": 2.03}, {"part": "Cp", "count": 1, "distances_Å": {"Cr–C": [2.154, 2.184, 2.189, 2.198, 2.205]}, "Hirshfeld_charge_e": 0.29, "Hirshfeld_spin": -0.03}, {"part": "CO", "count": 1, "distances_Å": {"Cr–C": 2.071}, "Hirshfeld_charge_e": 0.2, "Hirshfeld_spin": 0.04}, {"part": "NO", "count": 1, "distances_Å": {"Cr–N": 1.746}, "Hirshfeld_charge_e": -0.05, "Hirshfeld_spin": -1.04}], "angles_degrees": {"C–Cr–Cp": [124], "C–Cr–N": [96], "Cp–Cr–N": [128]}, "zero_point_energy_eV": 2.763, "atoms_Å": "Cr 0.000 0.000 0.000; C 1.992 0.261 -0.868; C 1.819 -1.121 -0.543; C 0.731 -1.617 -1.298; C 0.209 -0.534 -2.076; C 1.015 0.615 -1.833; H 2.742 0.932 -0.444; H 2.416 -1.690 0.172; H 0.349 -2.639 -1.282; H -0.644 -0.583 -2.755; H 0.878 1.601 -2.278; C -1.528 -1.206 0.705; O -2.378 -1.855 1.045; N -0.868 1.503 0.188; O -1.407 2.522 0.226"}}, {"species": "CrCp(CO)(NO)⁻", "spin": "doublet", "⟨S²⟩_in_ωB97M-V": 1.38, "spins_relaxed": ["doublet", "quartet"], "starts_relaxed": {"by the learned potential": 48, "by DFT": 5}, "in_ωB97X-D3(BJ)": {"parts": [{"part": "Cr", "count": 1, "Hirshfeld_charge_e": 0.27, "Hirshfeld_spin": 1.99}, {"part": "Cp", "count": 1, "distances_Å": {"Cr–C": [2.25, 2.251, 2.264, 2.267, 2.267]}, "Hirshfeld_charge_e": -0.41, "Hirshfeld_spin": 0.1}, {"part": "CO", "count": 1, "distances_Å": {"Cr–C": 1.846}, "Hirshfeld_charge_e": -0.36, "Hirshfeld_spin": -0.2}, {"part": "NO", "count": 1, "distances_Å": {"Cr–N": 1.703}, "Hirshfeld_charge_e": -0.49, "Hirshfeld_spin": -0.89}], "angles_degrees": {"C–Cr–Cp": [125], "C–Cr–N": [95], "Cp–Cr–N": [140]}, "zero_point_energy_eV": 2.704, "atoms_Å": "Cr 0.000 0.000 0.000; C 1.896 -1.093 -0.523; C 0.803 -1.732 -1.193; C 0.245 -0.797 -2.108; C 0.979 0.418 -2.001; C 2.003 0.231 -1.030; H 2.532 -1.545 0.239; H 0.463 -2.755 -1.031; H -0.619 -0.966 -2.751; H 0.775 1.339 -2.548; H 2.719 0.987 -0.704; C -0.410 -0.954 1.527; O -0.651 -1.585 2.490; N -0.991 1.329 0.393; O -1.691 2.275 0.666"}}], "notes_on_the_results": {"doubts": ["In ωB97M-V, CrCp(CO)(NO) is a mixture of spins (⟨S²⟩ is 2.82, against 2.00 for a pure triplet), and no energy is corrected for that.", "The methods disagree on the spin of CrCp(CO)(NO)⁺: the quartet is lower in PBE0-D3(BJ) and B2GP-PLYP-D3(BJ), by up to 0.06 eV. The relaxed CrCp(CO)(NO)⁺ is taken as the doublet in every method.", "In ωB97M-V, CrCp(CO)(NO)⁺ is a mixture of spins (⟨S²⟩ is 1.73, against 0.75 for a pure doublet), and no energy is corrected for that.", "In ωB97M-V, CrCp(CO)(NO)⁻ is a mixture of spins (⟨S²⟩ is 1.38, against 0.75 for a pure doublet), and no energy is corrected for that.", "In ωB97M-V, Cr(CO)(NO) is a mixture of spins (⟨S²⟩ is 5.35, against 3.75 for a pure quartet), and no energy is corrected for that.", "In ωB97M-V, Cr(CO)(NO)⁺ is a mixture of spins (⟨S²⟩ is 6.83, against 6.00 for a pure quintet), and no energy is corrected for that.", "The methods disagree on the spin of Cr(CO)(NO)⁻: the quintet is lower in r²SCAN-D4, by up to 0.09 eV. The relaxed Cr(CO)(NO)⁻ is taken as the triplet in every method.", "In ωB97M-V, Cr(CO)(NO)⁻ is a mixture of spins (⟨S²⟩ is 4.30, against 2.00 for a pure triplet), and no energy is corrected for that.", "The methods disagree on the spin of CrCp(NO): the triplet is lower in ωB97M-V, by up to 0.02 eV. The relaxed CrCp(NO) is taken as the quintet in every method.", "In the reference determinant of B2GP-PLYP-D3(BJ), CrCp(NO) is a mixture of spins (⟨S²⟩ is 6.79, against 6.00 for a pure quintet), which makes B2GP-PLYP-D3(BJ) less sure.", "The doublet of CrCp(NO)⁺ lies too close to its sextet to be sure of its spin.", "The quartet of CrCp(NO)⁺ lies too close to its sextet to be sure of its spin.", "In ωB97M-V, CrCp(NO)⁻ is a mixture of spins (⟨S²⟩ is 4.83, against 3.75 for a pure quartet), and no energy is corrected for that.", "In ωB97M-V, CrCp(CO)⁻ is a mixture of spins (⟨S²⟩ is 6.50, against 6.00 for a pure quintet), and no energy is corrected for that.", "CrCp(CO)⁻ keeps 1 imaginary mode, of up to 228i cm⁻¹, which pushing the atoms that way didn't remove.", "In ωB97M-V, CrCp(CO)(NO)⁺ at the neutral's structure is a mixture of spins (⟨S²⟩ is 4.23, against 3.75 for a pure quartet), and no energy is corrected for that.", "In ωB97M-V, CrCp(CO)(NO)⁻ at the neutral's structure is a mixture of spins (⟨S²⟩ is 1.69, against 0.75 for a pure doublet), and no energy is corrected for that.", "In ωB97M-V, CrCp(CO)(NO) at the anion's structure is a mixture of spins (⟨S²⟩ is 2.67, against 2.00 for a pure triplet), and no energy is corrected for that."]}, "run_times": ["ωB97X-D3(BJ) relaxations of a neutral species, with its vibrations, and its single points in four functionals and with spin–orbit coupling, and its ions at that structure, its Hartree–Fock orbitals and its dipole in small fields, in PySCF, 3 runs (13 to 15 atoms): 1,377 to 3,094 s each on 8 vCPUs (AMD EPYC).", "search over the ions' shapes, conformers and spins, with the learned potential OrbMol-v2, 5 runs (5 to 15 atoms): 28 to 177 s each on 4 vCPUs (AMD EPYC).", "ωB97X-D3(BJ) relaxations of a cation, with its vibrations, and its single points in four functionals and with spin–orbit coupling, in PySCF, 3 runs (13 to 15 atoms): 1,070 to 3,043 s each on 8 vCPUs (AMD EPYC, Intel Xeon).", "ωB97X-D3(BJ) relaxations of an anion, with its vibrations, and its single points in four functionals and with spin–orbit coupling, in PySCF, 3 runs (13 to 15 atoms): 1,479 to 4,324 s each on 8 vCPUs (AMD EPYC).", "search over shapes, conformers and spins, with the learned potential OrbMol-v2, 3 runs (5 to 13 atoms): 32 to 97 s each on 4 vCPUs (AMD EPYC).", "ωB97X-D3(BJ) relaxations of a neutral species, with its vibrations, and its single points in four functionals and with spin–orbit coupling, and its ions at that structure, its Hartree–Fock orbitals and its dipole in small fields, in PySCF, 4 runs (2 to 10 atoms): 21 to 1,075 s each on 4 vCPUs (AMD EPYC).", "ωB97X-D3(BJ) relaxations of a cation, with its vibrations, and its single points in four functionals and with spin–orbit coupling, in PySCF, 4 runs (2 to 10 atoms): 20 to 815 s each on 4 vCPUs (AMD EPYC).", "ωB97X-D3(BJ) relaxations of an anion, with its vibrations, and its single points in four functionals and with spin–orbit coupling, in PySCF, 3 runs (2 to 10 atoms): 55 to 887 s each on 4 vCPUs (AMD EPYC).", "ωB97X-D3(BJ) relaxations of an anion, in PySCF (2 atoms): 14 s on 4 vCPUs (AMD EPYC)."]}